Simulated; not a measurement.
{"material": "amorphous SiO₂/largely crystalline HfO₂ with an oxide layer of 75% Na and 25% Mo", "family": "dipole layers between amorphous silica and largely crystalline hafnia", "design": {"dopant": "Na", "codopant": "Mo", "share": 25}, "added_cations_1e14_per_cm2": {"Mo": 1.81, "Na": 5.44}, "method": "Learned potentials made this structure. NEP89 quenched the two films, and PET-MAD relaxed them, and then, with every mass set to 25 u, melted the middle of the stack at 5000 K, held it at 3200 K for 4.5 ps, cooled it to 1400 K in 9 ps and then to 100 K, and relaxed it. r²SCAN at 500 eV (PAW, Γ point, dipole correction) then relaxed it for up to 12 steps, towards 0.12 eV/Å. Atoms tagged 0 stayed where the potentials put them, and those tagged 2 moved as one body. The undoped stacks' and crystalline oxides' values were calculated beforehand in the DFT code, with the same PAW files. A threshold shift is the vacuum step of a blank, which is the same stack with a layer of HfO₂, less this stack's.", "check_against_measurements": "This method missed its check: for six elements, differences between mean shifts were 0.32 V off, where 0.25 was allowed and predicting no change gives 0.44. That supports a large change's direction, and not its size. The other quantities are unchecked. No measured shift was compared for Mo. No measured shift was compared for Na.", "limits": "There is no silicon channel, gate metal or fixed charge, and the layer was put at the interface by hand. The potentials have no explicit long-range electrostatics. PET-MAD's energies favour large dipoles more than r²SCAN's do, so it probably exaggerates differences between layers. The slab's free faces can set its gap. The melt's height is fixed by an assumed volume for each oxide, which the added thickness mostly repeats.", "note": "This is one small glass. Its step scatters from glass to glass by 0.6 to 1.2 V, depending on the layer, so only the mean of many is a prediction. A state's shares are as the DFT code divides it among the atoms, and another division would give other shares.", "zero_of_the_shifts": "The blank only adds HfO₂ to HfO₂, which should shift nothing, yet its vacuum step lies 0.26 ± 0.05 V from that of the stack with no layer, for an unknown cause. So the zero of these shifts is unsure by about that much, and those from the blank were mostly more negative than the measured ones.", "threshold_shift_of_all_cells_V": {"mean": -1.388, "standard_error": 0.07, "cells": 127, "mean_from_the_stack_with_no_layer": -1.122}, "r2SCAN": {"vacuum_step_hafnia_less_silica_eV": -0.494, "slab_gap_eV": 2.221, "highest_filled_state_shares": {"O": 0.93, "Si": 0.06, "Hf": 0.0, "Na": 0.01, "Mo": 0.0}, "lowest_empty_state_shares": {"O": 0.38, "Si": 0.01, "Hf": 0.02, "Na": 0.01, "Mo": 0.58}, "threshold_shift_V": -1.202, "largest_force_left_eV_per_angstrom": 0.307, "dopants": {"Mo": {"effective_coordination_number": 4.07, "oxygen_bond_angstrom": 1.802, "share_of_its_oxygens_on_Si": 0.22, "share_of_its_oxygens_on_Hf": 0.56}, "Na": {"effective_coordination_number": 3.85, "oxygen_bond_angstrom": 2.31, "share_of_its_oxygens_on_Si": 0.58, "share_of_its_oxygens_on_Hf": 0.32}}, "Si_O_Si_bridges": 45, "oxygens_on_one_Si": 6, "O_O_bonds": 0}, "structure_from_the_learned_potentials": {"cell_angstrom": [10.5, 10.5, 29.0], "elements": "O O O O O Si Si O O O O O O O Si O O Si O O O Si Si Si Si O O Si O O O Si O Si O O O O O O O Si O O O Si O Si O O Si Si O O Si O Si O O Si Si O O O Si O Si O O Si O Si O O O O Hf Hf O Hf Hf O O O O O O O O Hf O O Hf Hf O Hf O Hf Hf O O O Hf O Hf Hf O Hf O Hf O O O O Hf O Hf Hf O Hf O Hf O Hf O O O O O O O O O O O O O O O Hf Hf Hf O O Na O O Na O Na O Mo O O Mo Na O Na O Na O", "tags": "00010000110000011110000101110100111110010010011010111110110100111001111021121221221111122221212221111121122211212212122211121112221211222121211211111111111111111", "positions_angstrom": [[8.595, 2.858, 5.295], [7.49, 2.323, 7.605], [4.572, 2.184, 7.89], [2.205, 7.903, 18.087], [8.938, 7.068, 8.546], [7.246, 3.088, 6.196], [4.482, 1.883, 6.3], [7.182, 4.684, 6.479], [7.762, 3.122, 11.69], [4.453, 0.106, 9.672], [0.291, 10.341, 7.96], [3.583, 8.041, 5.843], [9.866, 8.601, 6.253], [5.073, 6.066, 6.407], [10.054, 2.414, 5.897], [10.057, 4.153, 11.436], [2.014, 3.895, 11.659], [4.656, 1.676, 9.426], [3.442, 2.398, 10.221], [5.875, 2.416, 5.616], [7.478, 7.368, 6.445], [3.532, 6.531, 6.447], [8.811, 2.454, 8.527], [4.244, 8.735, 12.215], [6.568, 6.095, 6.982], [8.656, 3.825, 9.31], [1.869, 9.897, 10.178], [4.655, 2.642, 13.381], [2.935, 6.519, 7.968], [3.608, 4.927, 9.867], [10.207, 0.818, 5.559], [3.209, 9.513, 6.431], [4.594, 3.854, 12.229], [0.716, 9.715, 11.347], [1.047, 0.71, 12.074], [4.627, 2.988, 14.908], [9.134, 1.208, 9.459], [2.65, 5.409, 5.634], [6.499, 6.269, 8.603], [6.031, 2.084, 10.157], [4.184, 0.282, 6.055], [2.167, 3.931, 6.174], [1.118, 5.611, 9.899], [8.343, 9.506, 8.072], [10.048, 2.59, 7.507], [7.667, 6.856, 9.619], [5.972, 1.751, 12.923], [9.527, 10.202, 8.969], [8.036, 5.78, 10.81], [0.786, 3.398, 5.471], [3.499, 3.817, 11.043], [2.284, 0.572, 13.145], [9.902, 9.525, 10.368], [3.769, 8.302, 10.698], [0.902, 5.088, 11.501], [2.064, 4.099, 7.809], [3.304, 9.465, 9.626], [3.344, 1.75, 12.958], [1.741, 9.798, 5.835], [8.574, 4.234, 10.86], [8.673, 8.107, 7.277], [3.147, 9.31, 8.033], [0.644, 8.693, 12.488], [5.596, 9.539, 12.018], [7.18, 9.266, 11.718], [3.262, 2.797, 5.77], [2.335, 5.307, 8.88], [7.277, 8.226, 10.403], [7.598, 0.358, 11.426], [6.841, 1.786, 11.544], [7.883, 8.73, 13.008], [0.245, 10.005, 6.369], [3.956, 2.732, 23.638], [7.752, 2.711, 19.825], [5.061, 2.738, 20.02], [1.514, 2.731, 23.699], [8.879, 1.002, 19.496], [2.664, 4.48, 23.273], [9.164, 7.98, 21.684], [1.071, 9.576, 18.368], [0.075, 6.23, 22.174], [9.205, 9.735, 23.635], [5.08, 6.213, 19.946], [2.522, 6.205, 19.916], [3.227, 7.259, 15.668], [7.756, 9.763, 19.785], [2.561, 9.699, 19.825], [9.204, 2.735, 23.637], [6.763, 2.732, 23.692], [2.663, 0.98, 23.272], [6.444, 0.983, 21.874], [7.435, 4.437, 17.994], [7.91, 4.482, 23.266], [3.661, 4.492, 19.551], [1.514, 9.729, 23.697], [0.077, 2.732, 22.168], [9.166, 0.989, 21.681], [1.043, 2.84, 18.311], [3.587, 0.969, 19.546], [5.075, 9.754, 20.004], [2.132, 0.917, 18.013], [0.479, 9.746, 16.386], [2.663, 7.979, 23.274], [4.913, 1.022, 18.008], [1.032, 6.218, 18.524], [5.325, 6.233, 22.164], [6.44, 4.483, 21.875], [7.91, 7.981, 23.266], [4.957, 8.007, 18.048], [6.288, 2.736, 18.412], [3.916, 0.983, 21.687], [7.754, 6.234, 19.721], [6.764, 6.233, 23.69], [3.957, 9.735, 23.644], [8.832, 7.979, 19.543], [3.915, 7.986, 21.687], [3.656, 7.954, 19.57], [7.913, 0.983, 23.264], [1.192, 0.981, 21.883], [0.079, 9.73, 22.168], [10.272, 6.201, 20.096], [8.856, 4.482, 19.546], [2.54, 2.758, 19.734], [5.326, 2.732, 22.165], [5.857, 6.439, 15.974], [10.267, 4.55, 18.117], [10.293, 2.695, 19.978], [1.19, 4.483, 21.887], [1.516, 6.23, 23.705], [3.959, 6.233, 23.641], [10.284, 9.804, 19.941], [6.764, 9.733, 23.692], [4.967, 4.429, 18.006], [5.337, 9.296, 15.603], [9.161, 4.488, 21.682], [3.912, 4.486, 21.684], [9.205, 6.232, 23.646], [7.427, 8.032, 17.981], [1.192, 7.977, 21.886], [6.27, 9.73, 18.372], [5.325, 9.733, 22.169], [6.293, 6.239, 18.241], [9.319, 1.099, 14.983], [6.441, 7.983, 21.875], [1.041, 2.175, 10.346], [10.238, 7.849, 18.146], [7.393, 0.989, 17.97], [3.648, 1.225, 16.074], [1.718, 0.648, 14.652], [1.583, 7.613, 14.063], [0.837, 6.073, 12.683], [0.258, 0.974, 15.88], [2.26, 4.579, 17.958], [10.11, 1.189, 17.836], [4.834, 7.66, 15.193], [9.45, 7.292, 12.575], [0.949, 2.628, 16.22], [3.754, 4.648, 16.073], [4.571, 7.535, 13.306], [7.342, 10.468, 14.366], [3.139, 9.678, 12.956]]}, "structure_after_r2SCAN": {"cell_angstrom": [10.5, 10.5, 29.0], "elements": "O O O O O Si Si O O O O O O O Si O O Si O O O Si Si Si Si O O Si O O O Si O Si O O O O O O O Si O O O Si O Si O O Si Si O O Si O Si O O Si Si O O O Si O Si O O Si O Si O O O O Hf Hf O Hf Hf O O O O O O O O Hf O O Hf Hf O Hf O Hf Hf O O O Hf O Hf Hf O Hf O Hf O O O O Hf O Hf Hf O Hf O Hf O Hf O O O O O O O O O O O O O O O Hf Hf Hf O O Na O O Na O Na O Mo O O Mo Na O Na O Na O", "tags": "00010000110000011110000101110100111110010010011010111110110100111001111021121221221111122221212221111121122211212212122211121112221211222121211211111111111111111", "positions_angstrom": [[8.595, 2.858, 5.295], [7.49, 2.323, 7.605], [4.572, 2.184, 7.89], [1.808, 7.564, 17.497], [8.938, 7.068, 8.546], [7.246, 3.088, 6.196], [4.482, 1.883, 6.3], [7.182, 4.684, 6.479], [7.76, 3.072, 11.578], [4.088, 0.156, 9.806], [0.291, 10.341, 7.96], [3.583, 8.041, 5.843], [9.866, 8.601, 6.253], [5.073, 6.066, 6.407], [10.054, 2.414, 5.897], [10.033, 4.241, 11.52], [2.006, 3.977, 11.736], [4.527, 1.658, 9.443], [3.359, 2.52, 10.158], [5.875, 2.416, 5.616], [7.478, 7.368, 6.445], [3.532, 6.531, 6.447], [8.811, 2.454, 8.527], [4.361, 8.632, 12.109], [6.568, 6.095, 6.982], [8.756, 3.833, 9.31], [1.757, 9.098, 10.15], [4.67, 2.487, 13.295], [2.935, 6.519, 7.968], [3.588, 5.008, 9.918], [10.207, 0.818, 5.559], [3.209, 9.513, 6.431], [4.581, 3.783, 12.239], [0.649, 9.52, 11.269], [1.255, 0.572, 11.593], [4.527, 2.724, 14.84], [9.148, 1.211, 9.458], [2.65, 5.409, 5.634], [6.499, 6.269, 8.603], [5.946, 1.937, 10.164], [4.184, 0.282, 6.055], [2.167, 3.931, 6.174], [1.083, 5.562, 9.872], [8.343, 9.506, 8.072], [10.048, 2.59, 7.507], [7.663, 6.86, 9.614], [6.06, 1.713, 12.906], [9.527, 10.202, 8.969], [8.003, 5.768, 10.792], [0.786, 3.398, 5.471], [3.471, 3.867, 11.067], [2.332, 0.406, 12.814], [9.819, 9.446, 10.325], [4.034, 8.16, 10.571], [0.894, 5.17, 11.508], [2.064, 4.099, 7.809], [3.259, 9.266, 9.628], [3.456, 1.537, 12.734], [1.741, 9.798, 5.835], [8.581, 4.245, 10.855], [8.673, 8.107, 7.277], [3.147, 9.31, 8.033], [0.343, 8.9, 12.647], [5.61, 9.609, 11.971], [7.193, 9.248, 11.707], [3.262, 2.797, 5.77], [2.335, 5.307, 8.88], [7.256, 8.224, 10.381], [7.666, 0.314, 11.381], [6.866, 1.711, 11.497], [7.78, 8.652, 13.019], [0.245, 10.005, 6.369], [3.527, 2.372, 23.063], [7.335, 2.329, 19.222], [4.655, 2.394, 19.442], [1.085, 2.371, 23.124], [8.473, 0.632, 18.903], [2.234, 4.12, 22.698], [8.735, 7.62, 21.109], [0.659, 9.258, 17.808], [-0.354, 5.87, 21.599], [8.775, 9.376, 23.06], [4.661, 5.897, 19.405], [2.11, 5.871, 19.349], [3.07, 6.903, 15.216], [7.346, 9.438, 19.175], [2.138, 9.349, 19.245], [8.775, 2.375, 23.062], [6.333, 2.373, 23.116], [2.234, 0.62, 22.697], [6.014, 0.623, 21.298], [7.072, 4.08, 17.434], [7.48, 4.122, 22.691], [3.26, 4.146, 18.998], [1.085, 9.369, 23.122], [-0.352, 2.372, 21.593], [8.737, 0.629, 21.106], [0.66, 2.499, 17.78], [3.19, 0.622, 18.99], [4.652, 9.321, 19.367], [1.785, 0.601, 17.436], [0.299, 9.388, 15.761], [2.234, 7.619, 22.699], [4.55, 0.68, 17.504], [0.633, 5.88, 17.963], [4.896, 5.873, 21.589], [6.01, 4.123, 21.3], [7.481, 7.622, 22.691], [4.532, 7.536, 17.352], [5.884, 2.388, 17.806], [3.487, 0.623, 21.112], [7.373, 5.858, 19.21], [6.334, 5.873, 23.115], [3.527, 9.375, 23.069], [8.429, 7.641, 18.983], [3.486, 7.626, 21.112], [3.255, 7.602, 18.973], [7.484, 0.623, 22.689], [0.762, 0.622, 21.308], [-0.35, 9.37, 21.593], [9.867, 5.86, 19.519], [8.465, 4.107, 18.983], [2.135, 2.408, 19.198], [4.896, 2.372, 21.59], [5.706, 6.05, 15.55], [9.879, 4.201, 17.566], [9.87, 2.328, 19.396], [0.76, 4.123, 21.312], [1.087, 5.87, 23.13], [3.53, 5.873, 23.066], [9.866, 9.442, 19.39], [6.335, 9.373, 23.117], [4.59, 4.119, 17.489], [5.261, 9.127, 15.537], [8.732, 4.128, 21.107], [3.483, 4.126, 21.109], [8.775, 5.872, 23.071], [7.018, 7.648, 17.473], [0.762, 7.617, 21.31], [5.881, 9.4, 17.714], [4.896, 9.373, 21.594], [5.948, 5.828, 17.76], [9.123, 0.763, 14.366], [6.012, 7.624, 21.3], [0.912, 2.361, 10.33], [9.836, 7.53, 17.574], [7.032, 0.639, 17.307], [3.399, 0.901, 15.642], [1.615, 0.535, 14.242], [1.359, 7.844, 14.169], [0.876, 6.253, 12.604], [0.014, 0.642, 15.314], [1.869, 4.228, 17.413], [9.786, 0.695, 17.277], [4.71, 7.428, 15.121], [9.363, 7.238, 12.803], [0.494, 2.34, 15.722], [3.325, 4.442, 15.56], [4.727, 7.486, 13.213], [7.051, 10.3, 14.424], [3.113, 9.465, 12.753]]}, "run_times": ["melt and quench of 2 cells with the learned potential PET-MAD, 64 runs (161 atoms): 1,928 to 7,036 s each on 4 vCPUs (AMD EPYC, Intel Xeon).", "r²SCAN relaxation, 127 runs (161 atoms): 103 to 718 s each on 16 vCPUs (AMD EPYC, Intel Xeon).", "HSE06 single point, 4 runs (161 atoms): 745 to 790 s each on 16 vCPUs (AMD EPYC, Intel Xeon)."]}